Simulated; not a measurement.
{"material": "amorphous Si₄₆S₄₀Te₁₄", "nominal_atomic_percent": {"S": 40.0, "Si": 46.0, "Te": 14.0}, "how_its_cells_were_made": "A learned potential (a NEP) cooled 6 melts of about 100 atoms (starting temperature 1200 K) at 0.7 K/ps, under 0.3 GPa, and another, PET-MAD, annealed them. VASP, in r²SCAN+rVV10 without spin, then relaxed each glass's atoms and volume at 0 K. The melts were cooled under a load, which was chosen to bring six trial glasses near their measured densities. So fast a quench leaves more disorder than a real glass has, and the composition may really crystallise or unmix.", "cell": "Number 1 of 6. One cell's values scatter about the glass's.", "atoms_in_the_cell": {"S": 40, "Si": 46, "Te": 14}, "structure": {"method": "A learned potential's quench, last relaxed in r²SCAN+rVV10 by our DFT code.", "cubic_cell_side_angstrom": 14.138, "positions_angstrom": {"S": [[4.57, 3.52, 7.63], [12.4, 12.86, 10.5], [6.65, 10.36, 8.85], [11.81, 12.35, 3.54], [11.99, 1.68, 8.91], [4.8, 1.17, 9.7], [12.99, 1.12, 4.68], [6.51, 11.86, 4.91], [3.84, 3.39, 3.72], [0.38, 6.87, 8.87], [10.81, 5.84, 0.55], [13.77, 13.09, 7.53], [4.41, 10.85, 12.45], [2.39, 9.45, 0.78], [9.32, 6.91, 6.82], [2.08, 5.3, 6.23], [1.24, 0.76, 9.87], [0.84, 13.1, 2.5], [11.06, 6.52, 9.91], [8.72, 5.55, 3.55], [6.46, 1.47, 3.81], [13.7, 2.94, 12.02], [6.46, 13.8, 13.07], [3.51, 7.21, 3.4], [8.59, 12.41, 10.8], [6.42, 6.16, 9.21], [0.84, 2.4, 7.07], [7.72, 3.24, 9.39], [3.85, 8.49, 9.64], [3.03, 2.13, 12.53], [12.17, 0.44, 1.17], [11.78, 4.16, 3.25], [0.86, 13.98, 13.27], [12.21, 8.93, 1.3], [10.19, 3.53, 6.39], [6.97, 4.5, 5.97], [3.41, 12.06, 9.17], [3.48, 11.04, 3.33], [0.2, 10.24, 9.56], [9.48, 0.61, 3.17]], "Si": [[1.87, 2.65, 3.34], [3.32, 5.22, 7.98], [13.11, 13.96, 2.99], [4.5, 10.29, 8.65], [7.28, 1.27, 0.31], [4.9, 13.23, 10.16], [12.0, 4.62, 6.87], [6.77, 12.18, 2.79], [4.65, 12.09, 1.86], [13.14, 6.3, 10.44], [13.12, 4.71, 4.83], [12.24, 8.59, 6.99], [0.02, 4.16, 10.27], [0.02, 6.64, 4.08], [4.43, 12.97, 12.41], [5.0, 2.14, 2.41], [12.84, 8.47, 4.73], [2.27, 0.33, 3.27], [13.34, 3.22, 8.24], [13.41, 0.13, 9.26], [10.69, 5.92, 2.73], [8.02, 10.47, 1.82], [7.88, 0.19, 11.43], [11.25, 6.64, 7.76], [3.88, 0.19, 1.61], [4.37, 10.23, 0.39], [2.09, 7.1, 5.0], [1.75, 9.08, 6.22], [6.47, 4.37, 8.05], [4.74, 7.09, 8.26], [0.25, 2.76, 5.02], [8.98, 5.13, 5.67], [12.88, 11.62, 8.8], [10.65, 13.35, 2.05], [1.1, 1.46, 11.88], [12.66, 6.97, 0.5], [0.18, 8.81, 7.99], [6.93, 1.27, 9.48], [2.57, 7.34, 1.42], [11.23, 8.25, 3.09], [2.95, 0.28, 13.6], [6.98, 12.38, 9.35], [7.54, 0.23, 2.44], [0.42, 6.25, 1.78], [3.9, 9.99, 6.47], [4.37, 11.82, 5.08]], "Te": [[13.71, 7.71, 12.44], [0.3, 10.42, 4.63], [7.6, 13.99, 7.52], [6.36, 8.69, 0.81], [9.32, 1.56, 12.95], [9.57, 11.87, 0.33], [0.86, 3.73, 1.29], [9.2, 9.53, 3.85], [2.49, 4.63, 10.33], [6.02, 3.43, 0.47], [3.15, 13.98, 5.62], [5.48, 8.06, 6.06], [4.11, 6.32, 13.98], [10.88, 10.58, 7.68]]}}, "density": {"method": "The volume that VASP's r²SCAN+rVV10 gave after the learned potential's quench.", "known_error": "It was about 4% under the measured density in 32 chalcogenide glasses and films.", "g_per_cm3": 2.56}, "thermal_conductivity": {"method": "Calculated by the harmonic theory of Allen and Feldman, in r²SCAN+rVV10 without spin, by our plane-wave PAW DFT code. That relaxed the cell's atoms again at its volume, to 0.003 eV/Å, and found its force constants by perturbation theory, at 300 eV and Γ. They were interpolated to 4×4×4 wavevectors, with the long-ranged forces of the Born charges. A mode's diffusivity sums its couplings to the others by the heat flux, and we gave that sum's delta function a Gaussian's standard deviation of 0.76 meV, which is four spacings of the lower half of the modes. The modes have Bose–Einstein statistics, and the structure is frozen at every temperature. Anharmonicity, the long free paths of sound waves, any electrons' heat and a film's interfaces are left out.", "known_error": "It usually reads low, and it failed its check on changes. For about 35 chalcogenide glasses and films at room temperature, it gave a median of about 0.75 of the measured value, and 0.6 to 1.15 for eight in ten. Most bulk selenides read about 0.7, as did Ge₂Sb₂Te₅, the best-measured film, while one laboratory's films and two Te-rich glasses mostly read high. It followed the changes among bulk Ge–Ga–Se glasses, but among like tellurides it did worse than assuming none. Other temperatures are unchecked, and many such glasses soften or crystallise below 600 K.", "at_300_k_w_per_m_k": 0.217, "along_x_y_and_z_at_300_k_w_per_m_k": [0.208, 0.241, 0.204], "by_temperature_w_per_m_k": {"100 K": 0.159, "150 K": 0.186, "200 K": 0.201, "250 K": 0.211, "300 K": 0.217, "400 K": 0.225, "500 K": 0.228, "600 K": 0.231}}, "dielectric_response": {"method": "Perturbation theory in r²SCAN+rVV10 by our DFT code, on one shifted k-point, with the ions' part from the harmonic modes at Γ. One soft mode can dominate that part in a cell.", "known_error": "These weren't checked against measurements, and defect levels in a quenched cell's gap can inflate them. In 99 chalcogenide cells the electronic constant was a median 6% above that of a method in VASP, and the static one 9%.", "electronic_dielectric_constant": 5.67, "static_dielectric_constant": 7.86, "mean_born_charges_e": {"S": -1.46, "Si": 1.51, "Te": -0.79}}, "run_times": ["r²SCAN+rVV10 relaxation, perturbation theory with a field and Allen–Feldman sums in our DFT code (100 atoms): 524 s on 16 vCPUs (AMD EPYC)."]}